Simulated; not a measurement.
{"formula": "Mn2Ti3Nb(PO4)6", "space_group": "R3", "property": "orbital make-up of the electronic states", "method": {"name": "r²SCAN+U (U = 1.7 eV on Mn and 1.4 eV on Ti), with Löwdin's projections of the states", "program": "our DFT code", "known_error": "In our tests on eleven compounds of Cr to Ni, VASP's U, which acts on other orbitals than our DFT code's, gave the d states 1 to 9 points more of the valence edge, in one made the lowest empty state another band's, and moved the d states' centre up by up to 0.4 eV and the anion's p down by up to 0.6 in the five where those were compared, while another choice of orbitals often changes a share by 10 to 60% of itself."}, "notes": ["Our DFT code projects the states on free atoms' orbitals, made orthogonal by Löwdin's method, and our own script averages over energy, so counts and shares are approximate.", "A shell's centre is the mean energy of the middle 80% of its filled states, over all its element's atoms, and its marks are the means around their 10% and 90% points. Its count includes its share of the bonds, so a formally empty shell has one too.", "What a shell has below the lowest energy that is counted, as in the 2s bands of N, O and F, is left out, so its count can be short.", "Energies are from the valence-band top, and states are counted down to −12 eV. A shell may have gaps between its marks, so its centre is a mean and needn't be a level. Weight in a distant band can pull a mark far out, and the centre too.", "The U lowers the filled states of the shell that it acts on and raises the empty ones, so these figures depend on its size.", "The shares of the highest filled and the lowest empty state are means over any states that are degenerate with them. Those within 0.3 eV can differ, since a flatter band nearby can outweigh that state.", "The rest of the states lies in shells that aren't named, such as most elements' outer s, or in no orbital, as between the atoms. Most metals' empty p shells aren't projected on, so their neighbours' counts and shares take in part of that weight.", "The remaining notes are on the crystal's structure and ground state.", "In our tests on oxides, the gap in r²SCAN with a U missed measured ones by 0.5 eV on average, and was about as often too wide as too narrow.", "r²SCAN+U can choose the wrong magnetic order, or give one to a crystal that really has none."], "caution": "The crystal's structure or ground state is in some doubt; see the notes after the results.", "values": {"filled_shells": {"Mn 3d": {"electrons_per_atom": 5.1, "centre_eV": -4.18, "lower_mark_eV": -6.5, "upper_mark_eV": -2.5}, "Ti 3d": {"electrons_per_atom": 2.1, "centre_eV": -3.62, "lower_mark_eV": -8.5, "upper_mark_eV": 0.0}, "Nb 4d": {"electrons_per_atom": 2.6, "centre_eV": -7.37, "lower_mark_eV": -11.1, "upper_mark_eV": -3.7}, "P 3p": {"electrons_per_atom": 1.0, "centre_eV": -7.73, "lower_mark_eV": -9.1, "upper_mark_eV": -4.9}, "O 2p": {"electrons_per_atom": 5.0, "centre_eV": -5.54, "lower_mark_eV": -9.1, "upper_mark_eV": -3.2}}, "shares_within_0.3_eV_of_the_valence_band_top_percent": {"Ti 3d": 80, "O 2p": 11, "Nb 4d": 3, "Mn 3d": 1, "P 3p": 1, "the rest": 4}, "shares_within_0.3_eV_of_the_conduction_band_bottom_percent": {"Nb 4d": 67, "O 2p": 19, "Ti 3d": 4, "P 3p": 2, "Mn 3d": 1, "the rest": 7}, "shares_of_the_highest_filled_state_percent": {"Ti 3d": 81, "O 2p": 12, "Nb 4d": 1, "P 3p": 1, "Mn 3d": 1, "the rest": 3}, "shares_of_the_lowest_empty_state_percent": {"Nb 4d": 63, "O 2p": 21, "Ti 3d": 7, "Mn 3d": 1, "P 3p": 1, "the rest": 7}}, "structure": {"cell": {"a": 8.719, "c": 20.943}, "sites": [["Mn", "3a", 0, 0, 0.0045], ["Mn", "3a", 0, 0, 0.4995], ["Ti", "3a", 0, 0, 0.1444], ["Ti", "3a", 0, 0, 0.3555], ["Ti", "3a", 0, 0, 0.6414], ["Nb", "3a", 0, 0, 0.8546], ["P", "9b", -0.0012, 0.7037, 0.7467], ["P", "9b", 0.0001, 0.2935, 0.2494], ["O", "9b", -0.0105, 0.1927, 0.1893], ["O", "9b", 0.0066, 0.8158, 0.8066], ["O", "9b", -0.0054, 0.1979, 0.3104], ["O", "9b", 0.0242, 0.8343, 0.4232], ["O", "9b", 0.0129, 0.1801, 0.9197], ["O", "9b", 0.1387, 0.6714, 0.3544], ["O", "9b", 0.164, 0.6843, 0.744], ["O", "9b", 0.1636, 0.48, 0.2432]], "relaxed_in": "r²SCAN+U (U = 1.7 eV on Mn and 1.4 eV on Ti)", "starting_structure": "a calculated one from the Materials Project"}, "ground_state": {"method": "r²SCAN+U", "program": "our DFT code", "energy_above_hull_meV_per_atom": 17, "magnetic_order": "antiferromagnetic", "kind_of_order_is_decided_in_this_method": false}, "notes_on_the_results": {"notes": ["The remaining notes are on the crystal's structure and ground state.", "The magnetic order is undecided, since the lowest states are too close to rank with confidence.", "The electrons with a U may settle in several states, and this is the lowest that a search found in this cell."]}, "run_times": {"this_property": ["Our DFT code, r²SCAN+U single point with density of states (72 atoms, 4×4×4 k-mesh, 8×8×8 k-mesh for the density of states, spin-polarised): 27 min on 16 vCPUs (AMD EPYC)."]}}